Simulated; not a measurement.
{"formula": "Mn2Fe(CN)6", "space_group": "P-31m", "property": "phonon spectrum", "method": {"name": "harmonic phonons by finite displacements in r²SCAN", "program": "The DFT code for the forces and phonopy 4.13 for the interpolation, with our own scripts for the force constants and sums", "known_error": "In our tests of r²SCAN on magnetic insulators, mostly with a U, the highest optical frequency at Γ, without any longitudinal shift, was typically 1% from the measured one and at worst 35% (17 crystals), and the entropy, which lacks the spins' part, up to 22% too low (4)."}, "notes": ["The force constants are from frozen waves at 4 distinct wavevectors, on a superlattice that is at least 11 Å across.", "The LO–TO splitting is from Born charges and ε∞ found by perturbation theory with PBEsol+U, on the crystal as relaxed in PBEsol+U, with a U of 3.5 eV on Fe and 3.9 eV on Mn, so the longitudinal modes and the highest frequency are less sure than the rest.", "The sums over the modes are given whether or not the crystal survives to each temperature, and leave out anharmonicity, thermal expansion and the spins' part.", "An instability between the calculated wavevectors could be missed, as could a weak one to a uniform strain.", "The Debye temperature is that of a Debye spectrum with the same mean frequency, and can lie far from the usual one, which rests on the sound waves.", "The dispersion's lines are in the reciprocal axes of the conventional cell, and run from Γ up to the wave that doubles the primitive cell. A point with * is interpolated, which is least sure for the lowest branches, and can make a real mode imaginary. At ζ = 0 the longitudinal modes have their shift for that direction.", "The remaining notes are on the crystal's structure and ground state.", "r²SCAN can choose the wrong magnetic order, or give one to a crystal that really has none."], "caution": "The crystal's structure or ground state is in some doubt; see the notes after the results.", "structure": {"cell": {"a": 5.982, "c": 6.433}, "sites": [["Mn", "2c", "1/3", "2/3", 0], ["Fe", "1b", 0, 0, 0.5], ["C", "6k", 0.2445, 0, 0.3215], ["N", "6k", 0.3826, 0, 0.1916]], "relaxed_in": "r²SCAN", "starting_structure": "a calculated one from the Open Quantum Materials Database"}, "values": {"has_imaginary_modes": false, "highest_frequency_cm-1": 2144, "optical_frequencies_at_gamma_cm-1": [123, 125, 125, 149, 149, 182, 184, 184, 191, 191, 209, 211, 211, 215, 250, 260, 260, 327, 375, 375, 392, 472, 472, 494, 497, 511, 511, 512, 512, 523, 546, 549, 549, 633, 639, 639, 2048, 2048, 2050, 2070, 2070, 2142], "frequencies_at_zone_boundary_cm-1": {"L": [70, 87, 102, 108, 118, 122, 138, 165, 168, 170, 179, 181, 202, 209, 214, 219, 228, 264, 268, 272, 327, 378, 379, 390, 472, 475, 476, 500, 505, 509, 512, 517, 517, 541, 548, 551, 636, 642, 651, 2044, 2052, 2062, 2071, 2093, 2143], "A": [77, 77, 96, 96, 123, 128, 165, 165, 174, 174, 180, 200, 200, 209, 226, 226, 258, 265, 265, 276, 277, 379, 379, 417, 475, 475, 476, 488, 488, 513, 514, 514, 520, 542, 550, 550, 640, 640, 644, 2053, 2053, 2065, 2065, 2102, 2141], "M": [84, 96, 108, 110, 118, 133, 147, 169, 169, 178, 181, 190, 200, 201, 217, 220, 226, 245, 270, 288, 316, 383, 385, 387, 471, 476, 481, 487, 506, 508, 514, 515, 517, 540, 546, 554, 631, 643, 659, 2043, 2055, 2069, 2073, 2078, 2142]}, "dispersion_cm-1": {"(ζ, 0, 0)": {"ζ = 0": [0, 0, 0, 123, 125, 125, 149, 162, 182, 184, 184, 191, 202, 209, 211, 211, 215, 250, 260, 293, 327, 375, 375, 392, 472, 475, 494, 497, 511, 511, 512, 512, 523, 547, 549, 549, 633, 639, 657, 2048, 2050, 2070, 2070, 2081, 2142], "ζ = 1/4*": [45, 71, 88, 120, 131, 131, 140, 140, 170, 185, 192, 199, 200, 206, 209, 219, 221, 238, 272, 291, 321, 380, 380, 389, 474, 474, 487, 493, 507, 508, 514, 514, 520, 543, 548, 552, 632, 641, 658, 2046, 2051, 2070, 2071, 2079, 2142], "ζ = 1/2": [84, 96, 108, 110, 118, 133, 147, 169, 169, 178, 181, 190, 200, 201, 217, 220, 226, 245, 270, 288, 316, 383, 385, 387, 471, 476, 481, 487, 506, 508, 514, 515, 517, 540, 546, 554, 631, 643, 659, 2043, 2055, 2069, 2073, 2078, 2142]}, "(ζ, ζ, 0)": {"ζ = 0": [0, 0, 0, 123, 125, 125, 149, 162, 182, 184, 184, 191, 202, 209, 211, 211, 215, 250, 260, 293, 327, 375, 375, 392, 472, 475, 494, 497, 511, 511, 512, 512, 523, 547, 549, 549, 633, 639, 657, 2048, 2050, 2070, 2070, 2081, 2142], "ζ = 1/3*": [88, 104, 104, 110, 110, 153, 158, 158, 170, 175, 176, 176, 205, 217, 217, 228, 233, 248, 248, 302, 302, 384, 386, 386, 469, 478, 478, 496, 496, 510, 514, 514, 516, 540, 549, 549, 630, 652, 652, 2043, 2061, 2061, 2077, 2077, 2141], "ζ = 1/2": [84, 96, 108, 110, 118, 133, 147, 169, 169, 178, 181, 190, 200, 201, 217, 220, 226, 245, 270, 288, 316, 383, 385, 387, 471, 476, 481, 487, 506, 508, 514, 515, 517, 540, 546, 554, 631, 643, 659, 2043, 2055, 2069, 2073, 2078, 2142]}, "(0, 0, ζ)": {"ζ = 0": [0, 0, 0, 123, 125, 125, 149, 149, 184, 184, 186, 191, 191, 209, 211, 211, 250, 260, 260, 270, 327, 375, 375, 392, 472, 472, 497, 498, 511, 511, 512, 512, 523, 547, 549, 549, 639, 639, 641, 2048, 2048, 2070, 2070, 2099, 2142], "ζ = 1/4*": [52, 52, 82, 106, 106, 125, 164, 164, 180, 180, 185, 199, 199, 209, 212, 212, 257, 263, 263, 265, 307, 377, 377, 406, 473, 473, 483, 499, 499, 509, 515, 515, 521, 544, 549, 549, 640, 640, 642, 2050, 2050, 2068, 2068, 2100, 2142], "ζ = 1/2": [77, 77, 96, 96, 123, 128, 165, 165, 174, 174, 180, 200, 200, 209, 226, 226, 258, 265, 265, 276, 277, 379, 379, 417, 475, 475, 476, 488, 488, 513, 514, 514, 520, 542, 550, 550, 640, 640, 644, 2053, 2053, 2065, 2065, 2102, 2141]}}, "density_of_states": {"bin_width_cm-1": 200, "percent_of_modes": [27, 26, 27, 7, 0, 0, 0, 0, 0, 0, 13]}, "mean_frequency_cm-1": 567, "mean_frequency_by_element_cm-1": {"Mn": 162, "Fe": 367, "C": 744, "N": 557}, "debye_temperature_of_the_mean_frequency_K": 1087, "widest_gap_cm-1": 1381, "branch_groups": [{"branches": 21, "range_cm-1": [0, 327], "kinetic_energy_percent": {"N": 48, "Mn": 28, "C": 16}}, {"branches": 3, "range_cm-1": [375, 417], "kinetic_energy_percent": {"C": 59, "N": 41}}, {"branches": 9, "range_cm-1": [464, 523], "kinetic_energy_percent": {"C": 60, "N": 36}}, {"branches": 3, "range_cm-1": [537, 554], "kinetic_energy_percent": {"C": 85, "N": 15}}, {"branches": 3, "range_cm-1": [630, 659], "kinetic_energy_percent": {"C": 52, "Fe": 37, "N": 10}}, {"branches": 5, "range_cm-1": [2040, 2102], "kinetic_energy_percent": {"C": 56, "N": 44}}, {"branches": 1, "range_cm-1": [2141, 2144], "kinetic_energy_percent": {"C": 57, "N": 43}}], "zero_point_energy_meV_per_atom": 105.4, "vibrational_free_energy_meV_per_atom": {"50 K": 105, "100 K": 104, "200 K": 96, "298 K": 80, "600 K": 2, "1000 K": -151}, "vibrational_entropy_J_per_K_mol_atoms": {"50 K": 1.1, "100 K": 4.4, "200 K": 11.6, "298 K": 17.8, "600 K": 31.1, "1000 K": 42.2}, "isochoric_heat_capacity_J_per_K_mol_atoms": {"50 K": 2.6, "100 K": 7.3, "200 K": 13.7, "298 K": 17.0, "600 K": 20.8, "1000 K": 22.8}, "isochoric_specific_heat_at_298_K_J_per_g_K": 0.793, "mean_on_site_force_constant_N_per_m": {"Mn": 101, "Fe": 631, "C": 696, "N": 597}, "rms_displacement_along_one_axis_at_298_K_Å": {"Mn": 0.096, "Fe": 0.078, "C": 0.095, "N": 0.115}, "rms_displacement_along_one_axis_at_0_K_Å": {"Mn": 0.048, "Fe": 0.039, "C": 0.06, "N": 0.069}, "rms_displacement_by_axis_at_298_K_Å": {"Mn": {"c": 0.099, "perpendicular to c": 0.094}, "Fe": {"c": 0.069, "perpendicular to c": 0.082}, "C": {"c": 0.09, "perpendicular to c": 0.098}, "N": {"c": 0.111, "perpendicular to c": 0.117}}}, "ground_state": {"method": "r²SCAN", "program": "dft", "energy_above_hull_meV_per_atom": 191, "magnetic_order": "antiferromagnetic"}, "notes_on_the_results": {"notes": ["The optical frequencies at Γ are without the shift of the longitudinal modes, which takes none above the highest.", "The zone's boundary is listed only where a wave doubles the cell. The softest mode there has 45% of its kinetic energy on Mn, 23% on N, 16% on Fe and 16% on C.", "The forces are those of its calculated antiferromagnetic order at 0 K.", "The remaining notes are on the crystal's structure and ground state.", "Without a U, the gap in r²SCAN of a compound with moments on an open d shell can be several times too narrow."]}, "run_times": {"this_property": ["r²SCAN single point, 45 runs (spin-polarised): from 12 s (30 atoms, 48 k-points) to 1.9 min (60 atoms, 24 k-points) on 16 vCPUs (AMD EPYC), summing to 39 min.", "PBEsol+U single point (30 atoms, 32 k-points, spin-polarised): 17 s on 4 vCPUs (AMD EPYC).", "PBEsol+U single point (30 atoms, 108 k-points, spin-polarised): 16 s on 16 vCPUs (AMD EPYC).", "PBEsol+U relaxation (30 atoms, 32 k-points, spin-polarised, 6 steps): 19 s on 16 vCPUs (AMD EPYC).", "PBEsol+U single point with band energies, 2 runs (30 atoms, 108 k-points, spin-polarised): 11 s (bands at 22 k-points) and 18 s (bands at 38 k-points) on 16 vCPUs (AMD EPYC).", "PBEsol+U DFPT permittivity and Born charges with their ground state (30 atoms, 32 k-points, spin-polarised): 2.1 min on 16 vCPUs (AMD EPYC).", "phonopy, phonon spectrum and thermal properties from given force constants (15 atoms): 5 s on 4 vCPUs (AMD EPYC).", "phonopy, phonon density of states from given force constants (15 atoms): 3 s on 4 vCPUs (AMD EPYC).", "phonopy, phonon dispersion from given force constants (15 atoms): 1 s on 4 vCPUs (AMD EPYC).", "Together these used 11 vCPU-hours."]}}